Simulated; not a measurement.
{"formula": "C6H18MgN4O12S2", "space_group": "P-1", "property": "orbital make-up of the electronic states", "method": {"name": "r²SCAN+rVV10, with Löwdin's projections of the states", "program": "our DFT code", "known_error": "In our tests on 61 crystals, our DFT code and VASP agreed within 0.05 eV on a centre and 1 point on a share nine times in ten, but another choice of orbitals often changes a share by 10 to 60% of itself, and typically moves a centre by 0.1 eV, or by 0.3 for an early metal's d and 0.7 for a metal's p."}, "notes": ["Our DFT code projects the states on free atoms' orbitals, made orthogonal by Löwdin's method, and our own script averages over energy, so counts and shares are approximate.", "A shell's centre is the mean energy of the middle 80% of its filled states, over all its element's atoms, and its marks are the means around their 10% and 90% points. Its count includes its share of the bonds, so a formally empty shell has one too.", "Energies are from the valence-band top, and states are counted down to −12 eV. A shell may have gaps between its marks, so its centre is a mean and needn't be a level. Weight in a distant band can pull a mark far out, and the centre too.", "The shares of the highest filled and the lowest empty state are means over any states that are degenerate with them. Those within 0.3 eV can differ, since a flatter band nearby can outweigh that state.", "The rest of the states lies in shells that aren't named, such as most elements' outer s, or in no orbital, as between the atoms. Most metals' empty p shells aren't projected on, so their neighbours' counts and shares take in part of that weight.", "The remaining notes are on the crystal's structure and ground state.", "In a crystal of molecules, the gap in r²SCAN+rVV10 was typically 35 to 45% narrower than by G₀W₀ in our tests."], "caution": "Some of these results are doubtful; see the notes after them.", "values": {"filled_shells": {"N 2p": {"electrons_per_atom": 3.4, "centre_eV": -4.46, "lower_mark_eV": -9.8, "upper_mark_eV": -0.5}, "H 1s": {"electrons_per_atom": 0.4, "centre_eV": -6.73, "lower_mark_eV": -9.3, "upper_mark_eV": -4.1}, "C 2p": {"electrons_per_atom": 2.8, "centre_eV": -4.35, "lower_mark_eV": -9.3, "upper_mark_eV": -0.3}, "O 2p": {"electrons_per_atom": 5.0, "centre_eV": -3.38, "lower_mark_eV": -7.2, "upper_mark_eV": -1.0}, "S 3p": {"electrons_per_atom": 1.5, "centre_eV": -6.92, "lower_mark_eV": -11.2, "upper_mark_eV": -4.5}}, "shares_within_0.3_eV_of_the_valence_band_top_percent": {"C 2p": 52, "N 2p": 29, "O 2p": 18, "the rest": 1}, "shares_within_0.3_eV_of_the_conduction_band_bottom_percent": {"C 2p": 47, "N 2p": 41, "O 2p": 2, "S 3p": 1, "H 1s": 1, "the rest": 8}, "shares_of_the_highest_filled_state_percent": {"C 2p": 52, "N 2p": 29, "O 2p": 19, "the rest": 1}, "shares_of_the_lowest_empty_state_percent": {"C 2p": 45, "N 2p": 41, "O 2p": 2, "S 3p": 2, "H 1s": 1, "the rest": 9}}, "structure": {"cell": {"a": 6.934, "b": 7.622, "c": 8.419, "alpha": 73.9, "beta": 74.73, "gamma": 75.29}, "sites": [["N", "2i", 0.2762, 0.5583, 0.6411], ["N", "2i", 0.3397, 0.4111, 0.7596], ["H", "2i", -0.0032, 0.6961, 0.9101], ["H", "2i", 0.0044, 0.8538, 0.3343], ["H", "2i", 0.1178, 0.6195, 0.0529], ["H", "2i", 0.1838, 0.9651, 0.2583], ["H", "2i", 0.1507, 0.5635, 0.5976], ["H", "2i", 0.2931, 0.1877, 0.8388], ["H", "2i", 0.4031, 0.9841, 0.8268], ["H", "2i", 0.3596, 0.8176, 0.5052], ["H", "2i", 0.4172, 0.6509, 0.1175], ["Mg", "1a", 0, 0, 0], ["C", "2i", 0.3899, 0.6888, 0.597], ["C", "2i", 0.4599, 0.3791, 0.3084], ["C", "2i", 0.4986, 0.5525, 0.2086], ["O", "2i", 0.0821, 0.7308, 0.9675], ["O", "2i", 0.0895, 0.9092, 0.2295], ["O", "2i", 0.1124, 0.2953, 0.4795], ["O", "2i", 0.1709, 0.3819, 0.1732], ["O", "2i", 0.2838, 0.055, 0.8875], ["O", "2i", 0.3443, 0.0813, 0.3148], ["S", "2i", 0.2584, 0.2772, 0.3207]], "relaxed_in": "r²SCAN+rVV10", "starting_structure": "a measured one from the Crystallography Open Database"}, "ground_state": {"method": "r²SCAN+rVV10", "program": "our DFT code", "energy_above_hull_meV_per_atom": 163, "magnetic_order": "none"}, "notes_on_the_results": {"notes": ["What a shell has below the lowest energy that is counted, as in the 2s bands of N, O and F, is left out, so its count can be short. That limit may run through a band here, so the marks and centres of S 3p may depend on it.", "The remaining notes are on the crystal's structure and ground state.", "Its volume ends 5% smaller than in the measured structure from which it began. The calculation leaves out thermal and zero-point expansion."]}, "run_times": {"this_property": ["Our DFT code, r²SCAN+rVV10 single point with density of states (43 atoms, 4×4×4 k-mesh, 504-point k-mesh for the density of states): 98 s on 16 vCPUs (AMD EPYC)."]}}